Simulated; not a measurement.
{"property": "core-level binding energies and their shifts (XPS)", "surface": "fluorinated monoclinic HfO₂(-111), with 18.3 F per nm²", "species": "SiMe3(NMe2) ((dimethylamino)trimethylsilane), adsorbed whole. Its N is bonded to 1 Hf of the surface. Within the slab 2 Hf–O and 4 Hf–F bonds opened and 1 Hf–O and 2 Hf–F bonds formed.", "structure_from": "r²SCAN+rVV10 in our DFT code relaxed it, after a search with a learned potential. It's a structure in which the adsorbate stays whole, but probably not the lowest.", "series": ["Core levels after adsorption of trimethylsilyl compounds, Me3SiX, on fluorinated monoclinic HfO₂(-111), with 18.3 F per nm², changing the group X", "Core levels after adsorption of SiMe3(NMe2) on fluorinated crystalline oxides, changing the oxide", "Core levels after adsorption of SiMe3(NMe2) on monoclinic HfO₂(-111), changing how the surface is ended"], "slab": "The slab was cut from the bulk crystal, with 3 trilayers, of which the lowest is held. Some of the top layer's O were each exchanged for two F, at places that were sought with the learned potential PET-MAD and ranked in r²SCAN+rVV10. That layer is an oxyfluoride, with about a quarter of the F below the surface. Its back has the same ending, which is held too. Here its cell has 48 F, 36 Hf, 48 O, Si, 5 C, 15 H and N in all, on 1.31 nm², which makes 0.76 of the added species per nm². The clean face is metastable, as a rearranged form of a slab of 132 atoms lies about 2.0 eV lower in r²SCAN+rVV10.", "definition": "A binding energy is the energy that takes one electron out of that atom's core shell, with the other electrons relaxed and the nuclei held, as in the main line of an X-ray photoelectron spectrum (XPS). It counts from the clean face's vacuum level, with the substrate's own lines held where they are on the clean face, as spectra are aligned in practice. A measured spectrum counts from the sample's Fermi level, and so lies several eV lower, so it's the distances between the lines here, the substrate's included, that compare with one. A shift is this line less the other, so that a positive one is a higher binding energy. Its initial-state part is the change in the depth of the shell's Kohn–Sham level without a hole, and its final-state part is the rest, which is negative where the hole is better screened. Satellites, multiplets and vibrations are left out.", "method": "Plane-wave PAW DFT in VASP 6.6.1, in r²SCAN, HSE06 and PBEsol, all on that one structure, with a cutoff of 450 eV, real-space projectors, Gaussian smearing of 0.05 eV, the Γ point, and the Coulomb kernel cut off across the vacuum. The PAW files are F, Hf_sv_GW, O, Si_GW, C, H and N_GW. Each energy is the difference of two self-consistent total energies, with and without the hole (ΔSCF). The hole is spherical and has no spin, and the rest of the core is frozen. The runs have no spin. The electron leaves the slab. Our own classical correction turns the thin slab, with a hole in every cell, into a thick solid with one hole. It treats the hole as a charge in a layered dielectric (after Komsa and Pasquarello, Phys. Rev. Lett. 110, 095505, 2013), whose permittivity is the slab's own answer to a field in r²SCAN. With a hole the bands' fillings are held, with few or no empty bands, so VASP's warnings of too few bands and of their order are expected. The energy is minimised until a step gains under 3 meV, or for at most 16 steps (twice, if those still gain over 30), in PBEsol from the ground state's orbitals, and then in each other functional from the last one's. That aims at the state which grows out of the ground state, though where the hole pulls an empty level down, electrons can drift into it. Charges are Bader's, from critic2, and count the hole's own. They're only a rough guide to a shift, since a hole makes its atom's basin swell, and the border between two atoms of one element moves easily. So a species' gain of Bader electrons overstates what the hole draws from the slab, most of all where its atom is bonded to the surface. A bond here is a distance within about 0.4 Å of the sum of two covalent radii.", "scale": "The calculation gives only differences, so each functional is made to match one measured line of each element, which no shift depends on: Si 2p3/2 at 107.1 eV in SiH4 gas (our estimate from the 107.3 eV that Ozaki et al., 2016 give for Si 2p, which we take for the doublet's centre); N 1s at 405.52 eV in NH3 gas (as given by Jana and Herbert, 2023); C 1s at 290.84 eV in CH4 gas (as given by Wang and Chong, 2025); Hf 4f7/2 at 14.2 eV from the Fermi level in hafnium (as given by the X-Ray Data Booklet), with HSE06 made to match r²SCAN on HfCl4 gas instead; O 1s at 539.9 eV in H2O gas (as given by Ozaki et al., 2016); F 1s at 694.31 eV in HF gas (as given by Beach, 1985). ", "known_errors": "Our lab check was on OH, water and small molecules on oxides, half of them on TiO₂. r²SCAN missed 14 measured shifts between two lines of one element in one sample by 0.30 eV on average, or 11% of their mean size (HSE06 by 0.31 eV and PBEsol by 0.29 eV), and by 1.1 at most, and had the right sign in 14 of the 14 of 0.2 eV or more. It missed 4 distances between lines of unlike elements by 0.34 eV on average, or 0.16% (HSE06 by 0.26 eV and PBEsol by 0.53 eV), and by 0.5 at most. That met our own marks. It had no case like this one, with such a species on this sort of substrate, so these values' errors may be larger. A transition metal's own line in a compound is less sure: r²SCAN missed 6 measured shifts of Ti, Cr, Fe and Co between gases by 0.45 eV on average, or 18% (HSE06 by 0.30 eV). The scale of Hf is set in a metallic crystal, and carries over to other materials less well. On such scales r²SCAN's binding energies of gases were off from measurements by -0.1 to +0.1 eV for Sn, -1.2 to -0.3 eV for Ti, -1.1 to -0.3 eV for Cr, +0.3 to +0.4 eV for Fe and +0.2 to +0.9 eV for Co (at most 0.3%), and no other element was tested. A distance between such a line and another element's has that error too, and shifts between like compounds should be surer. On the molecules by which we chose the PAW files, r²SCAN's shifts differed on average from those of all-electron PySCF, whose whole core relaxes, by 0.18 eV for Si (7%; 6 molecules; 0.11 eV in the final-state part alone), 0.04 eV for N (1%; 8 molecules; 0.02 eV in the final-state part alone), 0.05 eV for C (1%; 10 molecules; 0.03 eV in the final-state part alone), 0.04 eV for Hf (2%; 3 molecules; 0.25 eV in the final-state part alone), 0.03 eV for O (2%; 8 molecules; 0.05 eV in the final-state part alone) and 0.03 eV for F (3%; 8 molecules; 0.01 eV in the final-state part alone). In tests on a few insulators and semiconductors, a line moved by 0.03 eV on average and 0.16 at most with the holes twice as far apart, at the same coverage (21 holes, in PBEsol); by 0.03 eV on average and 0.10 at most with a thicker slab (9 holes, in PBEsol); by 0.01 eV on average and 0.08 at most with a finer k-mesh (15 holes, in PBEsol); by 0.03 eV on average and 0.13 at most with a cutoff of 600 eV and exact projectors (9 holes, in r²SCAN). Between our thin slabs of one compound, the distance of the substrate's own lines from each other varies by up to about 0.4 eV (0.7 in SrTiO₃). No shift of a surface species from a free molecule was checked against measurements, and such a one also has the error of the face's vacuum level. The lines are for this coverage, and include the field of the species in the other cells. In three PBEsol tests outside metals, a quarter of the coverage moved a line by 0.14 to 0.37 eV, or 14 to 27% of the species' change to the vacuum level. A line also depends on its structure: bonds 0.02 Å shorter moved one molecule's Hf 4f by 0.22 eV.", "not_calculated": "The lines of 1 further sort of atom in or beside the species.", "substrate": {"about": "Its own lines are of a hole on one atom near the clean slab's middle, which is only 5 Å under its outermost atoms, moved by their initial-state shifts to the mean of that element's atoms there.", "binding_energy_eV": {"Hf 4f7/2": {"r²SCAN": 23.8, "HSE06": 23.9, "PBEsol": 23.3}, "O 1s": {"r²SCAN": 537.84, "HSE06": 537.95, "PBEsol": 537.83}}, "standard_deviation_of_those_atoms'_levels_in_r²SCAN_eV": {"Hf": 0.08, "O": 0.21}, "electronic_permittivity_in_the_slab's_middle_in_r²SCAN": 4.4, "change_of_the_vacuum_level_from_the_clean_face's_in_r²SCAN_eV": -2.15}, "lines": [{"line": "Si 2p3/2", "atom": "Si1", "which_is": "Si in SiMe3(NMe2), bonded to N and 3 C", "atoms_like_it_with_itself": 1, "bond_lengths_ang": {"N": [1.85], "C": [1.86, 1.86, 1.86]}, "height_over_the_clean_face's_outermost_heavy_atom_ang": 3.1, "binding_energy_eV": {"r²SCAN": 108.09, "HSE06": 108.19, "PBEsol": 107.99}, "shifts": [{"from": "free SiMe3(NMe2)'s Si bonded to N and 3 C", "eV": {"r²SCAN": 2.23, "HSE06": 2.31, "PBEsol": 2.13}, "initial-state_part_in_r²SCAN_eV": 3.06, "final-state_part_in_r²SCAN_eV": -0.83}], "in_r²SCAN": {"bader_charge_without_and_with_the_hole_e": [2.82, 2.0], "species'_gain_of_bader_electrons_with_the_hole": 0.09, "correction_for_the_hole's_images_already_included_eV": 3.13}}, {"line": "N 1s", "atom": "N2", "which_is": "N in SiMe3(NMe2), bonded to 2 C and Si, and to Hf of the surface", "atoms_like_it_with_itself": 1, "bond_lengths_ang": {"C": [1.5, 1.5], "Si": [1.85], "surface Hf": [2.28]}, "height_over_the_clean_face's_outermost_heavy_atom_ang": 2.0, "binding_energy_eV": {"r²SCAN": 406.63, "HSE06": 406.77, "PBEsol": 406.67}, "shifts": [{"from": "free SiMe3(NMe2)'s N bonded to 2 C and Si", "eV": {"r²SCAN": 2.89, "HSE06": 3.01, "PBEsol": 2.78}, "initial-state_part_in_r²SCAN_eV": 4.15, "final-state_part_in_r²SCAN_eV": -1.26}], "in_r²SCAN": {"bader_charge_without_and_with_the_hole_e": [-1.49, -1.31], "species'_gain_of_bader_electrons_with_the_hole": 0.16, "correction_for_the_hole's_images_already_included_eV": 3.0}}, {"line": "C 1s", "atom": "C3", "which_is": "C in SiMe3(NMe2), bonded to 3 H and N", "atoms_like_it_with_itself": 2, "bond_lengths_ang": {"H": [1.09, 1.09, 1.09], "N": [1.5]}, "height_over_the_clean_face's_outermost_heavy_atom_ang": 2.0, "binding_energy_eV": {"r²SCAN": 292.69, "HSE06": 292.79, "PBEsol": 292.57}, "shifts": [{"from": "free SiMe3(NMe2)'s C bonded to 3 H and N", "eV": {"r²SCAN": 1.53, "HSE06": 1.61, "PBEsol": 1.43}, "initial-state_part_in_r²SCAN_eV": 2.53, "final-state_part_in_r²SCAN_eV": -1.0}], "in_r²SCAN": {"bader_charge_without_and_with_the_hole_e": [0.23, -0.79], "species'_gain_of_bader_electrons_with_the_hole": 0.1, "range_of_the_like_atoms'_initial-state_shifts_from_this_one_eV": [0.0, 0.3], "correction_for_the_hole's_images_already_included_eV": 3.0}}, {"line": "C 1s", "atom": "C4", "which_is": "C in SiMe3(NMe2), bonded to 3 H and Si", "atoms_like_it_with_itself": 3, "bond_lengths_ang": {"H": [1.09, 1.09, 1.09], "Si": [1.86]}, "height_over_the_clean_face's_outermost_heavy_atom_ang": 2.1, "binding_energy_eV": {"r²SCAN": 291.29, "HSE06": 291.37, "PBEsol": 291.24}, "shifts": [{"from": "free SiMe3(NMe2)'s C bonded to 3 H and Si", "eV": {"r²SCAN": 1.62, "HSE06": 1.68, "PBEsol": 1.5}, "initial-state_part_in_r²SCAN_eV": 2.51, "final-state_part_in_r²SCAN_eV": -0.89}], "in_r²SCAN": {"bader_charge_without_and_with_the_hole_e": [-0.85, -1.42], "species'_gain_of_bader_electrons_with_the_hole": 0.06, "range_of_the_like_atoms'_initial-state_shifts_from_this_one_eV": [-0.06, 0.16], "correction_for_the_hole's_images_already_included_eV": 3.04}}, {"line": "Hf 4f7/2", "atom": "Hf5", "which_is": "surface Hf bonded to 5 F and O, and to N of the species", "atoms_like_it_with_itself": 1, "bond_lengths_ang": {"F": [1.9, 2.06, 2.06, 2.35, 2.35], "O": [2.03], "species N": [2.28]}, "height_over_the_clean_face's_outermost_heavy_atom_ang": -0.1, "binding_energy_eV": {"r²SCAN": 24.97, "HSE06": 25.1, "PBEsol": 24.43}, "shifts": [{"from": "the substrate's own line", "eV": {"r²SCAN": 1.17, "HSE06": 1.2, "PBEsol": 1.13}, "initial-state_part_in_r²SCAN_eV": 0.71, "final-state_part_in_r²SCAN_eV": 0.46}], "in_r²SCAN": {"bader_charge_without_and_with_the_hole_e": [2.72, 2.88], "correction_for_the_hole's_images_already_included_eV": 2.74}}, {"line": "O 1s", "atom": "O6", "which_is": "surface O bonded to 3 Hf", "atoms_like_it_with_itself": 2, "bond_lengths_ang": {"Hf": [2.01, 2.07, 2.07]}, "height_over_the_clean_face's_outermost_heavy_atom_ang": -3.2, "binding_energy_eV": {"r²SCAN": 537.53, "HSE06": 537.66, "PBEsol": 537.53}, "shifts": [{"from": "the substrate's own line", "eV": {"r²SCAN": -0.31, "HSE06": -0.29, "PBEsol": -0.3}, "initial-state_part_in_r²SCAN_eV": -0.34, "final-state_part_in_r²SCAN_eV": 0.03}], "in_r²SCAN": {"bader_charge_without_and_with_the_hole_e": [-1.25, -0.76], "range_of_the_like_atoms'_initial-state_shifts_from_this_one_eV": [0.0, 0.14], "correction_for_the_hole's_images_already_included_eV": 2.38}}, {"line": "F 1s", "atom": "F7", "which_is": "surface F bonded to 2 Hf", "atoms_like_it_with_itself": 1, "bond_lengths_ang": {"Hf": [2.07, 2.35]}, "height_over_the_clean_face's_outermost_heavy_atom_ang": -0.5, "binding_energy_eV": {"r²SCAN": 691.91, "HSE06": 691.92, "PBEsol": 691.77}, "in_r²SCAN": {"bader_charge_without_and_with_the_hole_e": [-0.75, -0.01], "correction_for_the_hole's_images_already_included_eV": 2.63}}, {"line": "F 1s", "atom": "F8", "which_is": "surface F bonded to 2 Hf", "atoms_like_it_with_itself": 3, "bond_lengths_ang": {"Hf": [2.06, 2.21]}, "height_over_the_clean_face's_outermost_heavy_atom_ang": -0.3, "binding_energy_eV": {"r²SCAN": 692.68, "HSE06": 692.71, "PBEsol": 692.51}, "in_r²SCAN": {"bader_charge_without_and_with_the_hole_e": [-0.74, 0.0], "range_of_the_like_atoms'_initial-state_shifts_from_this_one_eV": [-0.05, 0.37], "correction_for_the_hole's_images_already_included_eV": 2.67}}, {"line": "Hf 4f7/2", "atom": "Hf9", "which_is": "surface Hf bonded to 4 O and 4 F", "atoms_like_it_with_itself": 3, "bond_lengths_ang": {"O": [2.03, 2.07, 2.14, 2.17], "F": [2.07, 2.17, 2.19, 2.27]}, "height_over_the_clean_face's_outermost_heavy_atom_ang": -2.4, "binding_energy_eV": {"r²SCAN": 24.68, "HSE06": 24.81, "PBEsol": 24.13}, "shifts": [{"from": "the substrate's own line", "eV": {"r²SCAN": 0.88, "HSE06": 0.91, "PBEsol": 0.84}, "initial-state_part_in_r²SCAN_eV": 0.69, "final-state_part_in_r²SCAN_eV": 0.19}], "in_r²SCAN": {"bader_charge_without_and_with_the_hole_e": [2.73, 2.91], "range_of_the_like_atoms'_initial-state_shifts_from_this_one_eV": [-0.21, 0.05], "correction_for_the_hole's_images_already_included_eV": 2.45}}], "agreement_of_the_functionals": {"shifts_whose_sign_they_agree_on": 7, "shifts_whose_sign_they_disagree_on": 0, "their_mean_span": "0.13 eV, or 9% of the shifts' mean size"}, "clean_face's_top_atoms'_binding_energies_in_r²SCAN_eV": ["F bonded to Hf, 0.0 Å deep: 690.96", "Hf bonded to 5 F and 3 O, 1.8 Å deep: 24.59", "O bonded to 3 Hf, 1.9 Å deep: 538.40", "F bonded to 2 Hf, 0.9 Å deep: 692.22", "F bonded to 3 Hf, 1.4 Å deep: 693.89", "Hf bonded to 5 F and 4 O, 2.1 Å deep: 25.17", "Hf bonded to 3 O and 4 F, 2.2 Å deep: 24.73", "Hf bonded to 3 F and 4 O, 2.7 Å deep: 24.60"], "structure": {"about": "In Å, with z along the outward normal. The atoms with lines are numbered, and the rest of the species and the slab's nearest atoms follow.", "cell_ang": [[11.87, 0.0, 0.0], [-4.945, 11.033, 0.0], [0.0, 0.0, 27.0]], "atoms": ["Si1 0.00 0.00 0.00", "N2 -1.44 -0.19 -1.14", "C3 -1.95 -1.59 -1.06", "C4 1.50 -0.50 -0.98", "Hf5 -0.79 0.45 -3.23", "O6 -2.13 1.96 -6.35", "F7 -2.82 -0.64 -3.64", "F8 -0.30 -1.54 -3.39", "Hf9 -3.00 0.29 -5.48", "C -0.25 -1.14 1.45", "H -0.20 -2.20 1.18", "H 0.55 -0.95 2.17", "H -1.19 -0.96 1.97", "H 1.41 -1.49 -1.43", "H 2.35 -0.54 -0.29", "H 1.79 0.21 -1.75", "C 0.09 1.75 0.62", "H 0.17 2.48 -0.18", "H 0.99 1.84 1.24", "H -0.76 2.00 1.25", "C -2.57 0.73 -0.80", "H -1.14 -2.30 -1.26", "H -2.73 -1.74 -1.80", "H -2.36 -1.78 -0.07", "H -2.26 1.77 -0.92", "H -2.88 0.58 0.24", "H -3.42 0.53 -1.45", "F 0.00 1.99 -2.44", "Hf -2.91 3.72 -5.80", "O -1.01 0.05 -5.20", "F -2.37 1.65 -3.78", "Hf -2.10 1.75 -8.40", "O -2.56 -1.70 -6.12", "O -3.44 0.15 -7.60", "F -5.06 -0.37 -5.26", "F -4.35 2.02 -5.49", "Hf -0.38 -1.80 -5.58", "F 1.36 0.49 -4.17", "F 1.61 -1.93 -4.83", "O -2.58 3.82 -7.95", "F -1.59 -3.45 -4.70", "F -1.21 3.80 -4.48", "O -0.09 2.28 -8.44", "O -1.06 -0.07 -8.42", "F -5.66 1.48 -3.35", "F 7.36 -3.22 -4.19", "F 6.03 -1.55 -3.01", "F 3.19 2.70 -3.52", "F 0.64 -4.07 -5.41", "O -4.14 2.18 -9.10", "F 3.74 -2.38 -3.77"]}, "run_times": ["the ground state of a slab in VASP, in PBEsol and then r²SCAN and then HSE06, with its answer to a field (154 atoms): 5,149 s on 16 vCPUs (Intel Xeon).", "a core hole of a slab in VASP, in PBEsol and then r²SCAN and then HSE06, 9 runs (154 atoms): 2,411 to 3,824 s each on 16 vCPUs (AMD EPYC, Intel Xeon)."]}